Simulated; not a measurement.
{"formula": "RuRhGaSn", "space_group": "F-43m", "property": "Mössbauer parameters", "of": {"nucleus": "119Sn"}, "method": {"name": "r²SCAN", "program": "dft", "known_error": "In our tests its isomer shifts missed 27 measured ones by 0.12 mm/s on average, and its splittings were typically a quarter off, and too large for tin(II)."}, "notes": ["The parameters are for atoms at rest. Velocities are for the γ ray of 23.87 keV.", "The isomer shift is against CaSnO₃ or SnO₂, from the density at the nucleus by a straight line that is fitted to the measured shifts of 27 sites. How well it ranks similar crystals hasn't been tested.", "The values leave out spin–orbit coupling."], "values": {"sites": {"Sn": {"isomer_shift_mm_per_s": 1.37, "quadrupole_splitting_mm_per_s": 0}}}, "structure": {"cell": {"a": 6.23}, "sites": [["Ru", "4a", 0, 0, 0], ["Rh", "4b", 0.5, 0.5, 0.5], ["Ga", "4c", 0.25, 0.25, 0.25], ["Sn", "4d", 0.75, 0.75, 0.75]], "relaxed_in": "r²SCAN", "starting_structure": "a calculated one from the Alexandria database"}, "ground_state": {"method": "r²SCAN", "program": "dft", "energy_above_hull_meV_per_atom": 92, "magnetic_order": "none"}, "notes_on_the_results": {"notes": ["By Löwdin's projections, Sn's valence shell holds 1.15 s and 2.52 p electrons. These counts move charge from anions to cations, so they compare only between sites with like neighbours, and to about 0.03 electron. In a few test crystals an s electron was worth about +3.6 mm/s of shift, and a p electron −0.4."]}, "run_times": {"this_property": ["r²SCAN single point with electric field gradients, 2 runs (4 atoms): 13 s (19×19×19 k-mesh) and 24 s (25×25×25 k-mesh) on 4 vCPUs (Intel Xeon).", "r²SCAN single point (4 atoms, 15×15×15 k-mesh): 9 s on 4 vCPUs (AMD EPYC).", "Together these used 3.1 vCPU-minutes."]}}